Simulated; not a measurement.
{"material": "amorphous SiO₂/largely crystalline HfO₂ with an oxide layer of 75% Ca and 25% Ti", "family": "dipole layers between amorphous silica and largely crystalline hafnia", "design": {"dopant": "Ti", "codopant": "Ca", "share": 75}, "added_cations_1e14_per_cm2": {"Ca": 5.44, "Ti": 1.81}, "method": "Learned potentials made this structure. NEP89 quenched the two films, and PET-MAD relaxed them, and then, with every mass set to 25 u, melted the middle of the stack at 5000 K, held it at 3200 K for 4.5 ps, cooled it to 1400 K in 9 ps and then to 100 K, and relaxed it. r²SCAN at 500 eV (PAW, Γ point, dipole correction) then relaxed it for up to 12 steps, towards 0.12 eV/Å. Atoms tagged 0 stayed where the potentials put them, and those tagged 2 moved as one body. The undoped stacks' and crystalline oxides' values were calculated beforehand in the DFT code, with the same PAW files. A threshold shift is the vacuum step of a blank, which is the same stack with a layer of HfO₂, less this stack's.", "check_against_measurements": "This method missed its check: for six elements, differences between mean shifts were 0.32 V off, where 0.25 was allowed and predicting no change gives 0.44. That supports a large change's direction, and not its size. The other quantities are unchecked. No measured shift was compared for Ca. Measured with Ti alone, in other stacks: about +0.25 V for 1 nm of its oxide (Maeng et al., Applied Physics Letters 96, 082905, 2010).", "limits": "There is no silicon channel, gate metal or fixed charge, and the layer was put at the interface by hand. The potentials have no explicit long-range electrostatics. PET-MAD's energies favour large dipoles more than r²SCAN's do, so it probably exaggerates differences between layers. The slab's free faces can set its gap. The melt's height is fixed by an assumed volume for each oxide, which the added thickness mostly repeats.", "note": "This is one small glass. Its step scatters from glass to glass by 0.6 to 1.2 V, depending on the layer, so only the mean of many is a prediction. A state's shares are as the DFT code divides it among the atoms, and another division would give other shares.", "zero_of_the_shifts": "The blank only adds HfO₂ to HfO₂, which should shift nothing, yet its vacuum step lies 0.26 ± 0.05 V from that of the stack with no layer, for an unknown cause. So the zero of these shifts is unsure by about that much, and those from the blank were mostly more negative than the measured ones.", "threshold_shift_of_all_cells_V": {"mean": -0.563, "standard_error": 0.072, "cells": 128, "mean_from_the_stack_with_no_layer": -0.298}, "r2SCAN": {"vacuum_step_hafnia_less_silica_eV": -1.403, "slab_gap_eV": 3.275, "highest_filled_state_shares": {"O": 0.94, "Si": 0.05, "Hf": 0.0, "Ca": 0.02, "Ti": 0.0}, "lowest_empty_state_shares": {"O": 0.21, "Si": 0.0, "Hf": 0.07, "Ca": 0.0, "Ti": 0.72}, "threshold_shift_V": 0.034, "largest_force_left_eV_per_angstrom": 0.1, "dopants": {"Ca": {"effective_coordination_number": 5.2, "oxygen_bond_angstrom": 2.359, "share_of_its_oxygens_on_Si": 0.6, "share_of_its_oxygens_on_Hf": 0.6}, "Ti": {"effective_coordination_number": 4.63, "oxygen_bond_angstrom": 1.893, "share_of_its_oxygens_on_Si": 0.0, "share_of_its_oxygens_on_Hf": 0.91}}, "Si_O_Si_bridges": 41, "oxygens_on_one_Si": 14, "O_O_bonds": 0}, "structure_from_the_learned_potentials": {"cell_angstrom": [10.5, 10.5, 28.0], "elements": "O O Si O O O O Si Si O O Si O O O Si O O Si Si Si O O Si O O O Si O O Si Si O O O O O Si Si O O O Si Si O O Si O O Si O O O O O O O O O Si O Si Si O O O O Si Si O O Si Hf O O O Hf Hf O O O Hf O Hf O Hf Hf O O Hf Hf O O O O Hf O O O O Hf Hf O Hf Hf O O O O O O O O O Hf Hf Hf Hf O O O O O Hf O O Hf O O O O Hf O O O Hf Hf O O O Hf O O O Ca O O Ca Ti Ti O O Ca O O O Ca Ca O O Ca O", "tags": "100010111010110001101101111100110011101101010001000101011110010100001000112212121111212222222122211212122112112211121222122111111112122211221221111111111111111111", "positions_angstrom": [[9.786, 2.898, 10.042], [0.514, 7.755, 7.801], [7.578, 5.099, 5.84], [5.448, 2.96, 7.194], [9.855, 0.497, 11.06], [6.96, 9.418, 5.622], [7.418, 7.614, 11.189], [8.584, 3.49, 11.0], [2.753, 0.477, 9.32], [1.35, 4.02, 5.255], [4.144, 0.529, 13.396], [0.034, 3.964, 6.24], [1.355, 1.281, 9.575], [4.751, 1.778, 15.583], [3.249, 5.728, 5.486], [6.077, 6.374, 8.093], [7.47, 6.648, 5.266], [9.545, 6.535, 9.435], [10.266, 1.384, 9.733], [3.808, 7.034, 6.25], [5.886, 4.425, 10.262], [6.04, 5.974, 9.661], [5.039, 7.69, 5.421], [1.335, 4.398, 14.631], [5.631, 4.381, 11.855], [7.23, 0.34, 10.572], [7.3, 3.687, 10.015], [8.888, 7.777, 10.287], [6.71, 7.757, 7.526], [0.316, 5.029, 7.431], [6.998, 9.87, 9.26], [3.822, 9.924, 12.238], [4.504, 6.445, 7.624], [2.979, 3.756, 7.326], [9.039, 4.698, 11.902], [2.647, 8.934, 12.751], [9.863, 8.038, 11.575], [4.164, 3.02, 8.151], [4.685, 0.242, 14.944], [8.188, 2.273, 12.073], [4.05, 3.232, 5.003], [1.636, 5.964, 9.537], [5.555, 2.891, 5.587], [8.333, 0.697, 11.702], [9.461, 0.794, 8.434], [3.743, 1.508, 8.559], [9.966, 0.881, 6.904], [5.758, 8.825, 9.668], [0.534, 10.145, 6.592], [2.902, 4.169, 5.735], [2.411, 9.718, 8.331], [8.385, 8.967, 9.264], [6.595, 4.036, 5.075], [3.353, 0.058, 10.78], [0.008, 2.388, 6.627], [10.472, 3.618, 15.096], [4.39, 5.198, 14.094], [6.242, 10.212, 15.074], [9.567, 6.474, 14.481], [0.559, 6.25, 8.442], [9.084, 4.483, 5.674], [5.812, 8.019, 11.119], [1.488, 8.949, 7.245], [4.635, 3.767, 9.503], [8.576, 0.774, 6.094], [6.12, 1.372, 5.412], [6.996, 5.216, 7.375], [7.029, 0.372, 6.348], [5.491, 5.593, 12.945], [2.605, 8.134, 6.359], [6.599, 0.377, 7.973], [6.583, 7.89, 5.902], [8.273, 0.455, 15.081], [2.682, 9.249, 19.252], [6.422, 5.697, 22.989], [1.503, 0.449, 21.183], [9.745, 3.782, 18.876], [2.614, 9.196, 21.465], [7.848, 0.521, 17.23], [9.28, 3.947, 20.985], [8.055, 2.21, 19.293], [4.171, 7.742, 18.846], [0.937, 8.633, 15.271], [7.002, 2.473, 17.29], [3.98, 2.199, 22.954], [1.68, 9.169, 17.118], [0.028, 0.446, 22.57], [4.033, 0.45, 20.989], [9.228, 2.198, 22.945], [2.617, 2.199, 21.474], [7.864, 5.696, 21.461], [9.227, 5.702, 22.941], [6.423, 9.192, 22.99], [5.178, 2.078, 18.301], [1.171, 2.197, 22.997], [5.278, 0.443, 22.574], [4.03, 3.946, 20.99], [3.078, 5.732, 19.326], [5.104, 9.544, 18.552], [6.749, 3.944, 21.182], [9.501, 7.372, 18.878], [5.277, 7.444, 22.568], [0.178, 5.64, 19.166], [5.278, 3.945, 22.575], [7.866, 2.196, 21.467], [8.108, 5.819, 19.374], [2.903, 2.312, 19.43], [1.5, 3.947, 21.184], [10.344, 1.832, 18.222], [2.256, 0.661, 17.283], [9.278, 7.446, 20.978], [6.75, 0.445, 21.18], [0.871, 3.862, 17.586], [8.134, 9.055, 19.317], [0.883, 2.125, 16.42], [0.025, 3.947, 22.573], [9.111, 0.347, 18.848], [2.614, 5.698, 21.468], [1.17, 5.699, 22.991], [9.282, 0.45, 20.982], [1.491, 4.904, 13.154], [4.028, 7.444, 20.984], [6.423, 2.193, 22.994], [3.779, 0.587, 18.764], [6.108, 4.193, 16.356], [7.667, 2.307, 15.347], [4.285, 3.722, 15.534], [8.395, 4.006, 17.439], [5.778, 4.554, 18.943], [5.638, 7.064, 17.674], [5.309, 9.234, 12.089], [0.025, 7.446, 22.565], [3.527, 4.279, 17.305], [1.497, 7.447, 21.173], [3.98, 9.194, 22.94], [7.864, 9.195, 21.46], [6.95, 5.585, 17.691], [10.253, 0.824, 15.421], [6.748, 7.446, 21.172], [1.172, 9.193, 22.99], [1.771, 5.649, 17.715], [9.229, 9.197, 22.935], [3.978, 5.699, 22.945], [10.478, 9.454, 18.254], [0.485, 9.532, 12.982], [8.402, 7.075, 17.161], [0.448, 7.246, 17.354], [2.993, 7.481, 14.628], [4.204, 3.759, 18.98], [9.838, 7.588, 15.772], [5.007, 6.841, 11.955], [3.735, 9.602, 15.627], [8.502, 4.286, 14.164], [6.855, 5.926, 13.7], [8.628, 8.898, 15.337], [2.342, 3.096, 15.123], [0.521, 5.792, 11.444], [6.756, 8.962, 17.112], [2.932, 7.532, 17.269], [8.431, 10.345, 13.066], [8.041, 7.776, 13.36], [1.839, 5.623, 15.624]]}, "structure_after_r2SCAN": {"cell_angstrom": [10.5, 10.5, 28.0], "elements": "O O Si O O O O Si Si O O Si O O O Si O O Si Si Si O O Si O O O Si O O Si Si O O O O O Si Si O O O Si Si O O Si O O Si O O O O O O O O O Si O Si Si O O O O Si Si O O Si Hf O O O Hf Hf O O O Hf O Hf O Hf Hf O O Hf Hf O O O O Hf O O O O Hf Hf O Hf Hf O O O O O O O O O Hf Hf Hf Hf O O O O O Hf O O Hf O O O O Hf O O O Hf Hf O O O Hf O O O Ca O O Ca Ti Ti O O Ca O O O Ca Ca O O Ca O", "tags": "100010111010110001101101111100110011101101010001000101011110010100001000112212121111212222222122211212122112112211121222122111111112122211221221111111111111111111", "positions_angstrom": [[9.794, 2.952, 9.996], [0.514, 7.755, 7.801], [7.578, 5.099, 5.84], [5.448, 2.96, 7.194], [9.836, 0.56, 11.021], [6.96, 9.418, 5.622], [7.379, 7.663, 11.124], [8.58, 3.552, 10.941], [2.743, 0.488, 9.291], [1.35, 4.02, 5.255], [4.141, 0.647, 13.252], [0.034, 3.964, 6.24], [1.354, 1.302, 9.552], [4.71, 1.968, 15.394], [3.249, 5.728, 5.486], [6.077, 6.374, 8.093], [7.47, 6.648, 5.266], [9.519, 6.56, 9.4], [10.27, 1.436, 9.7], [3.808, 7.034, 6.25], [5.894, 4.441, 10.239], [6.065, 5.979, 9.645], [5.039, 7.69, 5.421], [1.306, 4.614, 14.442], [5.669, 4.456, 11.841], [7.194, 0.381, 10.526], [7.293, 3.694, 9.954], [8.847, 7.813, 10.229], [6.71, 7.757, 7.526], [0.316, 5.029, 7.431], [6.97, 9.888, 9.239], [3.84, 9.977, 12.17], [4.504, 6.445, 7.624], [2.979, 3.756, 7.326], [8.994, 4.785, 11.829], [2.653, 9.009, 12.67], [9.822, 8.146, 11.485], [4.164, 3.02, 8.151], [4.649, 0.423, 14.814], [8.174, 2.34, 12.004], [4.05, 3.232, 5.003], [1.631, 5.987, 9.535], [5.555, 2.891, 5.587], [8.303, 0.777, 11.621], [9.461, 0.794, 8.434], [3.743, 1.508, 8.559], [9.966, 0.881, 6.904], [5.703, 8.876, 9.616], [0.534, 10.145, 6.592], [2.902, 4.169, 5.735], [2.411, 9.718, 8.331], [8.35, 8.995, 9.203], [6.595, 4.036, 5.075], [3.378, 0.068, 10.715], [0.008, 2.388, 6.627], [10.432, 3.846, 14.861], [4.295, 5.381, 13.947], [6.195, 10.375, 14.952], [9.498, 6.75, 14.272], [0.559, 6.25, 8.442], [9.084, 4.483, 5.674], [5.777, 8.068, 11.045], [1.488, 8.949, 7.245], [4.63, 3.778, 9.501], [8.576, 0.774, 6.094], [6.12, 1.372, 5.412], [6.996, 5.216, 7.375], [7.029, 0.372, 6.348], [5.424, 5.741, 12.825], [2.605, 8.134, 6.359], [6.599, 0.377, 7.973], [6.583, 7.89, 5.902], [8.234, 0.711, 14.928], [2.646, 9.534, 18.986], [6.41, 6.006, 22.74], [1.492, 0.758, 20.934], [9.705, 4.106, 18.629], [2.602, 9.505, 21.216], [7.806, 0.811, 17.044], [9.268, 4.257, 20.735], [8.033, 2.528, 19.051], [4.137, 8.029, 18.598], [0.922, 8.873, 15.032], [6.962, 2.764, 17.116], [3.968, 2.508, 22.704], [1.701, 9.457, 16.848], [0.016, 0.755, 22.321], [4.021, 0.759, 20.74], [9.217, 2.508, 22.695], [2.605, 2.508, 21.225], [7.852, 6.006, 21.212], [9.215, 6.011, 22.691], [6.412, 9.501, 22.74], [5.123, 2.332, 18.027], [1.159, 2.506, 22.748], [5.267, 0.752, 22.325], [4.019, 4.255, 20.741], [3.096, 6.004, 19.091], [5.071, 9.825, 18.337], [6.738, 4.254, 20.933], [9.49, 7.671, 18.641], [5.266, 7.753, 22.318], [0.169, 5.946, 18.947], [5.266, 4.254, 22.326], [7.854, 2.505, 21.218], [8.092, 6.09, 19.127], [2.896, 2.618, 19.181], [1.489, 4.256, 20.934], [10.32, 2.14, 18.026], [2.205, 0.969, 17.056], [9.266, 7.755, 20.729], [6.738, 0.754, 20.93], [0.827, 4.159, 17.358], [8.12, 9.346, 19.076], [0.824, 2.388, 16.223], [0.014, 4.256, 22.323], [9.112, 0.639, 18.612], [2.602, 6.008, 21.218], [1.158, 6.008, 22.742], [9.27, 0.76, 20.733], [1.562, 5.086, 12.974], [4.016, 7.753, 20.734], [6.411, 2.502, 22.744], [3.743, 0.88, 18.509], [6.093, 4.464, 16.088], [7.6, 2.547, 15.159], [4.266, 3.907, 15.354], [8.401, 4.304, 17.147], [5.85, 4.674, 18.632], [5.635, 7.323, 17.501], [5.33, 9.261, 12.078], [0.014, 7.755, 22.315], [3.506, 4.572, 17.08], [1.485, 7.756, 20.923], [3.969, 9.504, 22.69], [7.852, 9.505, 21.21], [6.948, 5.85, 17.432], [10.204, 1.069, 15.241], [6.736, 7.755, 20.923], [1.16, 9.503, 22.74], [1.741, 5.928, 17.5], [9.218, 9.506, 22.686], [3.967, 6.008, 22.696], [10.454, 9.769, 17.986], [0.483, 9.654, 12.813], [8.401, 7.318, 16.942], [0.457, 7.56, 17.155], [2.974, 7.61, 14.487], [4.18, 4.061, 18.753], [9.839, 7.846, 15.568], [4.896, 6.891, 11.763], [3.632, 9.849, 15.516], [8.411, 4.543, 14.092], [6.74, 6.19, 13.61], [8.625, 9.164, 15.231], [2.309, 3.341, 14.973], [0.44, 5.933, 11.394], [6.776, 9.223, 16.975], [2.926, 7.767, 17.016], [8.362, 10.432, 12.977], [7.892, 8.072, 13.302], [1.718, 5.878, 15.424]]}, "run_times": ["melt and quench of 2 cells with the learned potential PET-MAD, 64 runs (162 atoms): 3,599 to 6,695 s each on 4 vCPUs (AMD EPYC, Intel Xeon).", "r²SCAN relaxation, 128 runs (162 atoms): 122 to 796 s each on 16 vCPUs (AMD EPYC, Intel Xeon).", "HSE06 single point, 4 runs (162 atoms): 448 to 781 s each on 16 vCPUs (AMD EPYC, Intel Xeon)."]}